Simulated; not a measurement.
{"formula": "SrCa4Pt2", "space_group": "P2_1/m", "property": "orbital make-up of the electronic states", "method": {"name": "r²SCAN, with Löwdin's projections of the states", "program": "our DFT code", "known_error": "In our tests on 61 crystals, our DFT code and VASP agreed within 0.05 eV on a centre and 1 point on a share nine times in ten, but another choice of orbitals often changes a share by 10 to 60% of itself, and typically moves a centre by 0.1 eV, or by 0.3 for an early metal's d and 0.7 for a metal's p."}, "notes": ["Our DFT code projects the states on free atoms' orbitals, made orthogonal by Löwdin's method, and our own script averages over energy, so counts and shares are approximate.", "A shell's centre is the mean energy of the middle 80% of its filled states, over all its element's atoms, and its marks are the means around their 10% and 90% points. Its count includes its share of the bonds, so a formally empty shell has one too.", "Energies are from the Fermi level, and states are counted down to −12 eV. A shell may have gaps between its marks, so its centre is a mean and needn't be a level. Weight in a distant band can pull a mark far out, and the centre too.", "Densities of states are of both spins, and are converged to about 5%, except beside narrow peaks and in dips. Those at the Fermi level are averaged over about 0.1 eV, so beside a steep edge they take in its tail.", "The rest of the states lies in shells that aren't named, such as most elements' outer s, or in no orbital, as between the atoms. Most metals' empty p shells aren't projected on, so their neighbours' counts and shares take in part of that weight.", "The empty d shells of Sr and Ca are projected on for the shares, and not for the counts.", "The d shells of Sr and Ca are wide enough to take in part of the neighbours' states, so their weight at the Fermi level can be too high.", "These states are calculated without spin–orbit coupling, which would split Pt 5d."], "structure": {"cell": {"a": 7.923, "b": 6.613, "c": 8.83, "beta": 113.91}, "sites": [["Sr", "2e", 0.0069, 0.25, 0.3324], ["Ca", "2e", 0.3265, 0.25, 0.7746], ["Ca", "2e", 0.6319, 0.25, 0.4833], ["Ca", "4f", 0.2486, 0, 0.0743], ["Pt", "2e", 0.5915, 0.25, 0.1317], ["Pt", "2e", 0.9737, 0.25, 0.7953]], "relaxed_in": "r²SCAN", "starting_structure": "a calculated one from the Alexandria database"}, "values": {"filled_shells": {"Pt 5d": {"electrons_per_atom": 9.5, "centre_eV": -3.01, "lower_mark_eV": -3.3, "upper_mark_eV": -2.6}}, "states_at_the_fermi_level_per_eV_per_atom": 0.42, "mean_states_per_eV_per_atom_in_ranges_from_the_fermi_level": {"−1.5 to 0 eV": 0.45, "−0.3 to 0 eV": 0.44, "0 to 0.3 eV": 0.46, "0 to 1.5 eV": 0.9}, "shares_at_the_fermi_level_percent": {"Ca 3d": 41, "Sr 4d": 15, "Pt 5d": 5, "the rest": 39}, "states_at_the_fermi_level_per_eV_per_atom_of_its_element": {"Sr 4d": 0.43, "Ca 3d": 0.3, "Pt 5d": 0.077}}, "ground_state": {"method": "r²SCAN", "program": "our DFT code", "energy_above_hull_meV_per_atom": 64, "magnetic_order": "none"}, "notes_on_the_results": {"notes": ["Within 1.5 eV of the Fermi level the density of states, per eV and atom and averaged over about 0.1 eV, is highest (1.25) at +1.25 eV. Within 1.5 eV of the Fermi level it is lowest (0.28) at the lower end of that range."]}, "run_times": {"this_property": ["Our DFT code, r²SCAN single point with density of states, 2 runs (14 atoms, 150 k-points, 720-point k-mesh for the density of states): 91 s to 2.9 min each on 16 vCPUs (Intel Xeon).", "Of these, the runs added for the analysis of the shells (methods run: r²SCAN) used 46 vCPU-minutes.", "Of these, the runs added for the analysis of the Fermi level (methods run: r²SCAN) used 24 vCPU-minutes.", "A calculation may also rest on runs that weren't added for it."]}}